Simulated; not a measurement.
{"formula": "NaSc3(H2PO3)6(HPO3)2", "space_group": "P-1", "property": "spin–orbit splittings at the band edges", "method": {"name": "r²SCAN with spin–orbit coupling", "program": "dft", "known_error": "In our tests on 11 semiconductors with no atom heavier than tellurium, r²SCAN's split-off energies were typically 5% under the measured ones (in Carrier and Wei, arXiv:cond-mat/0403409), while its gaps are usually too narrow, and its spin splittings have had only one test against measurement (Sakano et al., arXiv:1205.3005)."}, "notes": ["The bands, and so the gap, were made self-consistent with spin–orbit coupling, with no atom moved.", "The crystal has an inversion, which with time reversal keeps every level twofold, so no band's spins are split.", "Coordinates of k are in the reciprocal axes of the conventional cell.", "The remaining notes are on the crystal's structure and ground state.", "The gap in r²SCAN is typically 20 to 30% too narrow, by our tests."], "structure": {"cell": {"a": 7.393, "b": 9.638, "c": 9.579, "alpha": 115.37, "beta": 100.85, "gamma": 101.48}, "sites": [["Na", "1a", 0, 0, 0], ["Sc", "1g", 0, 0.5, 0.5], ["Sc", "2i", 0.4956, 0.7638, 0.2209], ["H", "2i", 0.0318, 0.4435, 0.8795], ["H", "2i", 0.0533, 0.9244, 0.3976], ["H", "2i", 0.1433, 0.2018, 0.3391], ["H", "2i", 0.2387, 0.2881, -0.011], ["H", "2i", 0.2689, 0.7881, 0.9396], ["H", "2i", 0.4773, 0.4068, 0.3123], ["H", "2i", 0.5033, 0.8596, 0.8011], ["P", "2i", 0.2045, 0.4747, 0.8424], ["P", "2i", 0.215, 1.0047, 0.3749], ["P", "2i", 0.2989, 0.4205, 0.2503], ["P", "2i", 0.3192, 0.8775, 0.772], ["O", "2i", 0.1319, 0.0872, 0.2759], ["O", "2i", 0.1541, 0.4582, 0.6741], ["O", "2i", 0.1736, 0.4027, 0.3532], ["O", "2i", 0.1893, 0.7362, 0.6114], ["O", "2i", 0.2017, 0.2674, 0.0747], ["O", "2i", 0.2477, 0.8777, 0.918], ["O", "2i", 0.2875, 0.8795, 0.2636], ["O", "2i", 0.2979, 0.3501, 0.8541], ["O", "2i", 0.3307, 0.6488, 0.9702], ["O", "2i", 0.3328, 0.5715, 0.2355], ["O", "2i", 0.3369, 0.0425, 0.7882], ["O", "2i", 0.3563, 0.1347, 0.5355]], "relaxed_in": "r²SCAN", "starting_structure": "a calculated one from the Materials Project"}, "values": {"r²SCAN_gap_without_the_coupling_eV": 5.74, "r²SCAN_gap_with_the_coupling_eV": 5.74, "valence_top_at": "near k = (0.13, 0.21, −0.25)", "conduction_bottom_at": "Γ", "valence_spin_splitting_meV": 0, "valence_spin_splitting_coefficient_α_eV_Å": 0, "conduction_spin_splitting_meV": 0, "conduction_spin_splitting_coefficient_α_eV_Å": 0}, "ground_state": {"method": "r²SCAN", "program": "dft", "energy_above_hull_meV_per_atom": 0, "magnetic_order": "none"}, "notes_on_the_results": {"notes": ["Without the coupling, neither edge is a threefold level that lies clear of the other bands, so no split-off energy is given."]}, "run_times": {"this_property": ["r²SCAN+SOC single point with band energies (50 atoms, 3×3×3 k-mesh, with a search for the band edges over many further k-points): 53 s on 16 vCPUs (AMD EPYC)."]}}